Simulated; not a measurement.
{"what": "The passage of one Mn atom through monolayer 1H-MoTe₂ with O in place of one Te of the upper face.", "series": ["Metals through monolayer 1H-MoTe₂ with O in place of one Te of the upper face (the metal changes)", "Mn through openings in monolayer 1H-MoTe₂ (the opening changes)", "Mn through sheets with O in place of one chalcogen of the upper face (the sheet changes)"], "method": "Plane-wave PAW DFT in our DFT code, with a smooth cutoff about 540 eV, Gaussian smearing of 0.01 eV, a dipole correction and a search for lower electronic states at each minimum and top. Structures, and every value that names no other method, are from r²SCAN+rVV10 on Γ alone, at its own lattice constant. The values of HSE06+rVV10, rev-vdW-DF2, RPBE are single points at those structures, and not their own minima or saddles. HSE06's rVV10 has our DFT code's own fitted damping. RPBE has no dispersion. Each value under energies includes the change that r²SCAN+rVV10 gave on a Γ-centred 3×3 k-mesh. The periodic cell is neutral, with one guest, and the sheet free-standing, with no substrate, metal film or field. Energies are static, with no zero-point or thermal terms, and with collinear spin and no spin–orbit coupling.", "search": "The learned potential PET-MAD-S 1.6 proposed the structures: it dropped the atom on up to ten spots of each face (or of one, where they're alike) and put it at 16 random places in the sheet, all within 2.6 Å of the defect's middle, and relaxed 11 ways through, of which 1 had its minima relaxed in DFT. The minima and tops given here were then relaxed in r²SCAN+rVV10, with every atom free and the cell fixed, the tops by a climbing elastic band. The atom was also dropped into the widest channel, and straight over the potential's best landing, in r²SCAN+rVV10 itself. The path is the lowest over all those hops, which may be joined through copies by symmetry. Hops that looked far lower than the highest weren't climbed. No path was tried on which the atom stays behind in place of one of the sheet's, so a lower route may exist.", "lab_check": "The barriers are unchecked, as we found no measured one for a metal's passage through a known opening. Against related measurements, mostly on supported sheets or bulk crystals, r²SCAN+rVV10 missed two of our marks. Taking a top under the free atom's energy plus 0.3 eV as passable, it gave 4 of 5 reported outcomes (3 of them inferred with DFT's help), but not the only one that was blocked, Au at bilayer silica. For K on graphene it gave a binding 46% (0.46 eV) stronger, and a height just over 7% lower, than those on graphite, against marks of 25% and 7%. It met our marks on 6 bond lengths in graphene's holes (1.2% off on average; 4 are EXAFS fits of N-doped carbon powders) and on adatoms' sites and magnetism (5 of 6 right, but not Co's site).", "known_errors": "The search can miss a lower path or minimum. A second one, with other random starts and twice the effort, moved 5 of 58 random cases' barriers by over 0.1 eV: one down by 0.4 eV (53%), and four up by 8 to 14%. Another learned potential led DFT to a barrier over 0.1 eV lower in 2 of 27 (by 4 to 5%), and to such a deeper minimum in 1 of 28 (by 7% of its binding). Cells about twice as large moved 10 barriers by 0.05 eV on average (1.5% of their mean, but 45% of the smallest), and their binding energies by up to 7%, though the cases that depend most on the k-mesh weren't among them. In 4 cases VASP, on the same structures, differed by up to 0.02 eV in the barrier (at most 8%) and up to 0.13 eV in the binding energy (29% of that one).", "definitions": "A minimum counts if the guest has pulled none of the sheet's atoms from its place and lies within 3.4 Å of the defect's axis, or else only where no other was found. A landing is the lowest such one that an atom dropped from that side relaxed into, which can lie within the sheet, or at which the proposed paths stopped at over 2.3 Å from the middle on that side, if the way from there has the same top. A barrier is the path's top over that landing, so it leaves out the energy to get away again afterwards. The binding energy is the free atom's and the empty sheet's, less that of the deepest minimum that counts, which needn't lie on the path. A height is over the sheet's middle plane, as that lies about the atom. The solid metal is Mn started in its antiferromagnetic γ form, which in r²SCAN+rVV10 slides to bcc.", "empty_sheet": {"cell": "Mo21O1Te41", "unstrained_lattice_constant_A": 3.54, "faces_are_alike": false, "widest_straight_channel_radius_to_the_nuclei_A": 1.92, "cell_moment_muB": {"r²SCAN+rVV10": 0.0, "HSE06+rVV10": 0.0, "rev-vdW-DF2": 0.0, "RPBE": 0.0}, "highest_filled_and_lowest_empty_level_from_the_upper_vacuum_eV": {"r²SCAN+rVV10": [-5.13, -4.0], "HSE06+rVV10": [-5.37, -3.89]}, "about": "This is the lowest form that was found from starts near the plain cut. One whose atoms have hopped to other sites could be lower.", "largest_move_as_the_opening_relaxed_A": 0.35}, "free_atom_moment_muB": {"r²SCAN+rVV10": 5.0, "HSE06+rVV10": 5.0, "rev-vdW-DF2": 5.0, "RPBE": 5.0}, "outcome": "In r²SCAN+rVV10 the cell's moment is 5 μB at the upper landing and 3 at the top, so the barrier assumes that the spin changes freely on the way.", "energies": {"barrier_from_above_eV": {"r²SCAN+rVV10": 1.43, "HSE06+rVV10": 1.72, "rev-vdW-DF2": 1.01, "RPBE": 1.04}, "barrier_from_below_eV": {"r²SCAN+rVV10": 0.62, "HSE06+rVV10": 0.93, "rev-vdW-DF2": 0.16, "RPBE": 0.37}, "binding_energy_eV": {"r²SCAN+rVV10": 1.9, "HSE06+rVV10": 1.54, "rev-vdW-DF2": 2.08, "RPBE": 1.36}, "top_over_the_free_atom_eV": {"r²SCAN+rVV10": -0.42, "HSE06+rVV10": -0.06, "rev-vdW-DF2": -0.46, "RPBE": 0.11}, "top_over_the_deepest_minimum_eV": {"r²SCAN+rVV10": 1.49, "HSE06+rVV10": 1.49, "rev-vdW-DF2": 1.61, "RPBE": 1.47}, "deepest_minimum_over_the_solid_metal_eV": {"r²SCAN+rVV10": 1.55}, "top_over_the_solid_metal_eV": {"r²SCAN+rVV10": 3.04}, "deepest_minimum_over_an_adatom_on_the_perfect_sheet_eV": {"r²SCAN+rVV10": -1.05, "HSE06+rVV10": -0.83, "rev-vdW-DF2": -1.5, "RPBE": -1.19}, "top_over_an_adatom_on_the_perfect_sheet_eV": {"r²SCAN+rVV10": 0.43, "HSE06+rVV10": 0.65, "rev-vdW-DF2": 0.11, "RPBE": 0.29}}, "agreement": {"barrier_from_above": "The 4 functionals span 0.71 eV (50% of r²SCAN+rVV10's value), and agree on the sign.", "binding_energy": "The 4 functionals span 0.72 eV (38% of r²SCAN+rVV10's value), and agree on the sign.", "top_over_the_free_atom": "The 4 functionals span 0.57 eV (136% of r²SCAN+rVV10's value), and differ in sign."}, "rates": {"about": "log₁₀ of the passages a second of an atom at the upper landing, by Arrhenius's law with an assumed, and not calculated, attempt frequency of 10¹³ per second. It leaves out getting away on the far side, and the atom's leaving by easier ways.", "at_100_C": {"r²SCAN+rVV10": -6.3, "HSE06+rVV10": -10.2, "rev-vdW-DF2": -0.6, "RPBE": -1.0, "spread_in_decades": 9.6}, "at_400_C": {"r²SCAN+rVV10": 2.3, "HSE06+rVV10": 0.1, "rev-vdW-DF2": 5.4, "RPBE": 5.2, "spread_in_decades": 5.3}}, "landing_from_above": {"height_A": 2.84, "nearest_neighbours_A": {"O": [2.0], "Te": [2.92, 2.93], "Mo": [2.93]}, "guest_hirshfeld_moment_muB": 5.16, "guest_bader_charge_e": 0.77, "largest_move_of_a_sheet_atom_A": 0.16, "cell_moment_muB": {"r²SCAN+rVV10": 5.0, "HSE06+rVV10": 5.0, "rev-vdW-DF2": 5.0, "RPBE": 5.0}, "highest_filled_and_lowest_empty_level_from_the_upper_vacuum_eV": {"r²SCAN+rVV10": [-4.42, -3.94], "HSE06+rVV10": [-4.82, -3.83]}}, "landing_from_below": {"height_A": -3.56, "nearest_neighbours_A": {"Te": [2.78, 2.78, 2.81]}, "guest_hirshfeld_moment_muB": 5.3, "guest_bader_charge_e": 0.62, "largest_move_of_a_sheet_atom_A": 0.2, "cell_moment_muB": {"r²SCAN+rVV10": 7.0, "HSE06+rVV10": 7.0, "rev-vdW-DF2": 5.0, "RPBE": 5.0}, "highest_filled_and_lowest_empty_level_from_the_upper_vacuum_eV": {"r²SCAN+rVV10": [-4.5, -4.01], "HSE06+rVV10": [-4.9, -3.91]}}, "deepest_minimum": {"height_A": 1.22, "nearest_neighbours_A": {"O": [1.81], "Mo": [2.39, 2.54, 3.06], "Te": [2.64, 2.66]}, "guest_hirshfeld_moment_muB": 3.29, "guest_bader_charge_e": 0.78, "sheet_bonds_opened": ["Mo–O from 2.06 to 3.45 Å"], "largest_move_of_a_sheet_atom_A": 0.77, "cell_moment_muB": {"r²SCAN+rVV10": 3.0, "HSE06+rVV10": 3.0, "rev-vdW-DF2": 3.0, "RPBE": 3.0}, "highest_filled_and_lowest_empty_level_from_the_upper_vacuum_eV": {"r²SCAN+rVV10": [-4.85, -4.04], "HSE06+rVV10": [-5.12, -3.95]}}, "top_of_the_path": {"height_A": -1.95, "nearest_neighbours_A": {"Mo": [2.44], "Te": [2.45, 2.53, 2.56]}, "guest_hirshfeld_moment_muB": 3.72, "guest_bader_charge_e": 0.64, "sheet_bonds_opened": ["Mo–Te from 2.73 to 4.22 Å"], "largest_move_of_a_sheet_atom_A": 0.89, "cell_moment_muB": {"r²SCAN+rVV10": 3.0, "HSE06+rVV10": 3.0, "rev-vdW-DF2": 3.0, "RPBE": 3.0}, "highest_filled_and_lowest_empty_level_from_the_upper_vacuum_eV": {"r²SCAN+rVV10": [-4.81, -4.35], "HSE06+rVV10": [-5.1, -4.25]}, "energy_of_bending_the_sheet_alone_eV": 3.22}, "path": {"about": "From above to below, in r²SCAN+rVV10, without the finer mesh. Energies count from the landing from above, and the images' include the smearing's entropy.", "steps": [{"minimum_eV": 0.0, "height_A": 2.84, "nearest_neighbours_A": {"O": [2.0], "Te": [2.92, 2.93], "Mo": [2.93]}}, {"hop": "climbed", "top_eV": 0.39, "images_height_A": [2.84, 2.66, 2.09, 1.74, 1.22], "images_eV": [0.0, 0.39, 0.29, 0.1, -0.06], "images_cell_moment_muB": [5.0, 5.0, 5.0, 3.0, 3.0]}, {"minimum_eV": -0.06, "height_A": 1.22, "nearest_neighbours_A": {"O": [1.81], "Mo": [2.39, 2.54, 3.06], "Te": [2.64, 2.66]}}, {"hop": "climbed", "top_eV": 0.42, "images_height_A": [1.22, 0.88, 0.65, 0.49, 0.29], "images_eV": [-0.06, 0.14, 0.47, 0.29, 0.2], "images_cell_moment_muB": [3.0, 3.0, 3.0, 3.0, 3.0]}, {"minimum_eV": 0.2, "height_A": 0.29, "nearest_neighbours_A": {"O": [2.03], "Mo": [2.35, 2.35, 2.43], "Te": [2.61, 2.61, 2.83, 2.83]}}, {"hop": "climbed", "top_eV": 0.66, "images_height_A": [0.29, 0.04, -0.26, -0.39, -0.52], "images_eV": [0.2, 0.24, 0.33, 0.66, 0.47], "images_cell_moment_muB": [3.0, 3.0, 3.0, 1.0, 1.0]}, {"minimum_eV": 0.47, "height_A": -0.52, "nearest_neighbours_A": {"Mo": [2.41, 2.49, 2.56], "Te": [2.55, 2.59, 2.62, 2.72]}}, {"hop": "climbed", "top_eV": 0.74, "images_height_A": [-0.52, -0.79, -0.8, -0.82, -0.8], "images_eV": [0.47, 0.58, 0.74, 0.62, 0.58], "images_cell_moment_muB": [1.0, 3.0, 3.0, 3.0, 3.0]}, {"minimum_eV": 0.58, "height_A": -0.8, "nearest_neighbours_A": {"Mo": [2.35, 2.85, 3.09], "Te": [2.45, 2.61, 2.64, 2.68]}}, {"hop": "climbed", "top_eV": 1.42, "images_height_A": [-0.8, -1.0, -1.49, -1.95, -2.5, -2.85, -3.56], "images_eV": [0.58, 0.71, 1.2, 1.42, 1.32, 1.15, 0.79], "images_cell_moment_muB": [3.0, 3.0, 3.0, 3.0, 3.0, 3.0, 7.0]}, {"minimum_eV": 0.79, "height_A": -3.56, "nearest_neighbours_A": {"Te": [2.78, 2.78, 2.81]}}], "crosses_this_far_from_the_axis_A": 2.0}, "structures": {"about": "Cartesian positions in Å, from r²SCAN+rVV10, of the guest and of 24 of the sheet's atoms about its way.", "cell": [[15.928, 3.065, 0.0], [-10.619, 12.261, 0.0], [0.0, 0.0, 18.0]], "empty": ["Mo -1.58 0.92 -0.10", "O 0.00 0.00 0.85", "Te 0.00 0.00 -2.14", "Mo -3.54 4.06 0.02", "Te -1.72 2.95 1.76", "Te -1.78 3.04 -1.80", "Mo 3.52 -2.03 -0.02", "Mo 1.58 0.91 -0.10", "Te 3.41 0.01 1.76", "Te 3.52 0.02 -1.80", "Mo 0.00 4.06 -0.02", "Te 1.72 2.94 1.76", "Te 1.78 3.03 -1.80", "Mo -3.52 -2.03 -0.02", "Te -1.69 -2.96 1.76", "Te -1.75 -3.06 -1.80", "Mo -5.28 1.04 0.02", "Te -3.40 0.02 1.76", "Te -3.52 0.02 -1.80", "Te -5.29 3.06 1.84", "Te -5.32 3.07 -1.77", "Mo 0.00 -1.82 -0.10", "Te 1.69 -2.96 1.76", "Te 1.74 -3.06 -1.80"], "landing_from_above": ["Mn -0.70 0.44 2.70", "Mo -1.48 0.87 -0.09", "O 0.11 -0.06 0.94", "Te 0.05 -0.03 -2.12", "Mo -3.63 4.11 0.02", "Te -1.75 2.98 1.75", "Te -1.82 3.03 -1.74", "Mo 3.53 -2.04 -0.03", "Mo 1.66 0.91 -0.11", "Te 3.45 0.00 1.75", "Te 3.56 0.01 -1.82", "Mo 0.01 4.06 -0.01", "Te 1.71 2.92 1.77", "Te 1.77 3.03 -1.81", "Mo -3.51 -2.04 -0.01", "Te -1.68 -2.96 1.77", "Te -1.75 -3.05 -1.81", "Mo -5.37 1.09 0.03", "Te -3.44 0.03 1.75", "Te -3.53 0.07 -1.74", "Te -5.35 3.09 1.86", "Te -5.35 3.09 -1.78", "Mo 0.04 -1.89 -0.11", "Te 1.72 -2.98 1.75", "Te 1.77 -3.08 -1.82"], "landing_from_below": ["Mn -1.94 1.12 -3.70", "Mo -1.45 0.85 -0.18", "O 0.08 -0.05 0.82", "Te 0.15 -0.08 -2.26", "Mo -3.66 4.13 0.02", "Te -1.76 2.92 1.66", "Te -1.83 3.10 -1.74", "Mo 3.53 -2.03 -0.02", "Mo 1.64 0.90 -0.13", "Te 3.43 0.01 1.76", "Te 3.58 0.01 -1.81", "Mo 0.04 4.07 -0.03", "Te 1.71 2.91 1.75", "Te 1.80 3.04 -1.82", "Mo -3.50 -2.07 -0.03", "Te -1.67 -2.95 1.75", "Te -1.73 -3.08 -1.82", "Mo -5.40 1.10 0.03", "Te -3.40 0.07 1.66", "Te -3.59 0.04 -1.74", "Te -5.33 3.09 1.87", "Te -5.38 3.11 -1.79", "Mo 0.03 -1.86 -0.12", "Te 1.70 -2.96 1.76", "Te 1.78 -3.10 -1.80"], "deepest_minimum": ["Mn -1.21 -0.46 1.24", "Mo -2.16 1.22 -0.17", "O 0.59 -0.31 1.23", "Te -0.16 0.02 -1.72", "Mo -3.53 4.18 -0.07", "Te -1.84 3.08 1.77", "Te -1.80 3.19 -1.96", "Mo 3.57 -2.10 -0.01", "Mo 1.76 0.88 0.04", "Te 3.58 -0.06 1.81", "Te 3.53 -0.02 -1.79", "Mo -0.05 4.01 -0.01", "Te 1.69 2.94 1.80", "Te 1.74 2.94 -1.77", "Mo -3.61 -1.93 0.06", "Te -1.68 -3.01 1.82", "Te -1.68 -2.96 -1.63", "Mo -5.36 1.02 -0.04", "Te -3.71 0.08 1.91", "Te -3.72 -0.03 -1.93", "Te -5.32 3.11 1.72", "Te -5.34 3.09 -1.82", "Mo 0.36 -2.07 0.07", "Te 1.94 -3.14 1.92", "Te 1.85 -3.10 -1.89"], "top_of_the_path": ["Mn -1.98 0.79 -2.16", "Mo -1.02 1.24 0.03", "O 0.19 -0.11 0.86", "Te 0.37 -0.13 -2.26", "Mo -3.61 4.12 0.00", "Te -1.80 3.11 1.83", "Te -1.77 3.32 -1.85", "Mo 3.56 -2.03 0.01", "Mo 1.78 0.80 -0.08", "Te 3.48 -0.04 1.86", "Te 3.67 -0.01 -1.81", "Mo -0.04 4.18 0.05", "Te 1.68 2.89 1.76", "Te 1.76 3.04 -1.68", "Mo -3.57 -2.09 -0.20", "Te -1.73 -2.89 1.66", "Te -1.71 -3.09 -1.89", "Mo -5.40 1.02 -0.12", "Te -3.27 0.11 1.36", "Te -4.17 -0.30 -2.30", "Te -5.31 2.99 1.77", "Te -5.37 3.10 -1.82", "Mo 0.06 -1.90 -0.17", "Te 1.68 -2.98 1.74", "Te 1.83 -3.14 -1.80"]}, "run_times": ["relaxation with r²SCAN+rVV10 in our DFT code (3 atoms): 9 s on 8 vCPUs (AMD EPYC).", "starting structures, relaxed by the learned potential PET-MAD-S 1.6 (63 atoms): 37 s on 4 vCPUs (AMD EPYC).", "r²SCAN+rVV10 relaxations in our DFT code, with searches for lower electronic states, 17 runs (63 to 64 atoms): 151 to 2,056 s each on 16 vCPUs (AMD EPYC, AMD EPYC 9755, Intel Xeon).", "a search for resting places and paths, by the learned potential PET-MAD-S 1.6 (64 atoms): 710 s on 8 vCPUs (AMD EPYC).", "r²SCAN+rVV10 climbing elastic band in our DFT code, with a search for lower electronic states at its top, 6 runs (64 atoms): 1,239 to 5,108 s each on 16 vCPUs (AMD EPYC, Intel Xeon).", "single points in our DFT code, with searches for lower electronic states, by r²SCAN+rVV10, rev-vdW-DF2, RPBE, 6 runs (1 to 64 atoms): 77 to 3,391 s each on 16 vCPUs (AMD EPYC, Intel Xeon).", "HSE06+rVV10 single point in our DFT code, started from r²SCAN+rVV10's, with searches for lower electronic states, 4 runs (64 atoms): 84 to 124 s each on one H100.", "single points in our DFT code, with searches for lower electronic states, by r²SCAN+rVV10 (63 atoms): 1,318 s on 16 vCPUs (Intel Xeon).", "HSE06+rVV10 single point in our DFT code, started from r²SCAN+rVV10's, with searches for lower electronic states, 2 runs (1 to 63 atoms): 23 to 50 s each on one H200.", "r²SCAN+rVV10 relaxation of the solid metal in our DFT code (2 atoms): 43 s on 8 vCPUs (AMD EPYC)."]}